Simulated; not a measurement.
{"formula": "I", "space_group": "Cmce", "property": "the elastic constants, and the bulk, shear and Young's moduli, in a hybrid", "method": {"name": "small strains in a hybrid, starting from the crystal as relaxed in B3LYP", "program": "dft", "run_in": "B3LYP", "as_run": ["The DFT code strained the relaxed crystal in B3LYP. Its stresses are corrected for a coarse k-mesh by runs of r²SCAN."], "by_quantity": ["elastic constant C₁₁, elastic constant C₁₂, elastic constant C₁₃, elastic constant C₃₃, elastic constant C₄₄, elastic constant C₆₆: B3LYP; from a calculation that gave no moduli"], "in_general": "The crystal is strained slightly along each independent direction, in the hybrid that relaxed it and its own magnetic order. Each cell's atoms are relaxed on a coarse k-mesh, and r²SCAN's change of stress on a fine one corrects for that, except in a magnetic or correlated insulator, or where a strain nearly closes r²SCAN's gap. The moduli are Hill's means at 0 K. The DFT code relaxes the crystal and each strained cell's atoms, and gives the stresses. Our own scripts combine them and fit the constants."}, "notes": ["The DFT code strained the relaxed crystal in B3LYP. Its stresses are corrected for a coarse k-mesh by runs of r²SCAN."], "caution": "Some of these results are doubtful; see the notes after them.", "values": {"bulk_modulus_in_GPa": null, "shear_modulus_in_GPa": null, "Young's_modulus_in_GPa": null}, "structure": {"cell": {"a": 15.15, "b": 4.995, "c": 10.105}, "sites": [["I", "8f", 0, 0.14, 0.117]], "relaxed_in": "B3LYP", "starting_structure": "a measured one from the Crystallography Open Database"}, "notes_on_the_results": {"notes": ["Elastic constants in GPa (atoms relaxed under strains of about 1%, x along a and y in the plane of a and b): C₁₁ = 0.1, C₁₂ = 0.0, C₁₃ = 0.0, C₂₂ = 4.0, C₂₃ = 3.1, C₃₃ = 7.5, C₄₄ = 5.1, C₅₅ = 0.0, C₆₆ = 0.0.", "No moduli are given, since the strain ε₆ costs too little to tell whether the crystal is mechanically stable."], "on_the_method": {"caveats": ["Its layers, chains or molecules are all but unbound in this functional, so its volume probably depends on where the relaxation stopped."]}}, "run_times": {"this_calculation": ["r²SCAN relaxation in a fixed cell for the elastic constants, 7 runs (4 atoms, 48 k-points): from 39 s (3 steps) to 53 s (4 steps) on 4 vCPUs (Intel Xeon), summing to 5.3 min.", "B3LYP relaxation in a fixed cell for the elastic constants, 6 runs (4 atoms, 12 k-points): from 57 s (1 step) to 1.7 min (3 steps) on 16 vCPUs (Intel Xeon), summing to 7.7 min.", "r²SCAN single point for the elastic constants, 12 runs (4 atoms): from 5 s (12 k-points) to 13 s (48 k-points) on 4 vCPUs (Intel Xeon), summing to 97 s.", "Together these used 2.5 vCPU-hours."]}}